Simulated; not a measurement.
{"material": "amorphous Al₅₅Y₂₄Si₂₁ oxynitride with 44% N", "family": "silicate glasses and oxynitrides", "design": {"base": "Al", "second": "Si", "second_percent": 21, "third": "Y", "third_percent": 24, "fourth": null, "fourth_percent": 0, "nitrogen": 44}, "nominal_atomic_percent": {"Al": 23.75, "N": 25.0, "O": 31.82, "Si": 9.07, "Y": 10.36}, "method": "One cell of this glass, which learned potentials quenched from the melt and DFT then relaxed. One cell's values scatter about the glass's. Springs kept the hot anions from pairing. So fast a quench leaves more disorder than a real glass has, and the composition may really crystallise or unmix. VASP then calculated the cells in r²SCAN+rVV10 at one k-point, without spin. A cell counts as relaxed if no force is over 0.15 eV/Å. A learned potential proposes how the ions follow a strain or a field, and directions in which it slides are pinned. That can leave one cell's modulus a fifth too high. The moduli are Voigt's averages, an upper bound. Neighbours are counted within 1.32 times the cation's usual distance to its three nearest anions, and their means are over the cations. The mean bond length averages each kind of bond's median. The formation energy is from the elements' crystals and molecules, whose runs had their own cutoff and k-meshes, with no correction. The electrons' responses are plain r²SCAN's. The spectrum is of independent electrons on a finer mesh, with the empty bands raised by HSE06's shift. Tauc's line is fitted where α is 30,000 to 200,000 per cm, and no gap is given where it ends well below the cells' lowest transitions. The index is at 633 nm, from ε∞ in a finite field, with that spectrum's dispersion.", "check_against_measurements": {"summary": "Against measurements on dense films and bulk glasses of oxides and oxynitrides, this method's mean error, and its root-mean-square error in a change, were: density 1% low and 5% (45 cases); Young's modulus 18% low and 21% (29 cases); index 1% high and 3% (34 cases); dielectric constant κ 3% low and 37% (76 cases); Tauc gap 13% low and 23% (31 cases, and 1 with no value). Over amorphous materials of all sorts, they were 1% high and 2% for 50 bond lengths, and 1% high and 13% for 53 coordination numbers. No formation energy or thermal conductivity was compared.", "properties": {"density": {"bar": "met", "least_change_taken_as_resolved": "12%"}, "Young's modulus": {"bar": "missed, with an error in a change of 21% (23% among films), against a bar of 11% and 64% for predicting no change", "least_change_taken_as_resolved": "26%"}, "refractive index": {"bar": "missed, with an error in a change of 4.1% among films, against a bar of 3.5% and 19% for predicting no change", "least_change_taken_as_resolved": "7%"}, "dielectric constant κ": {"bar": "missed, with an error in a change of 37% (45% among films), against a bar of 15% and 90% for predicting no change", "least_change_taken_as_resolved": "45%"}, "Tauc gap": {"bar": "missed, with an error in a change of 23%, against a bar of 9% and 39% for predicting no change", "least_change_taken_as_resolved": "26%"}, "mean bond length": {"bar": "missed, with an error in a change of 2.7% among films, against a bar of 2% and 22% for predicting no change", "least_change_taken_as_resolved": "4%"}, "mean coordination number": {"bar": "missed, with an error in a change of 13% (15% among films), against a bar of 10% and 69% for predicting no change", "least_change_taken_as_resolved": "17%"}}}, "atoms_in_the_cell": {"Al": 23, "N": 25, "O": 32, "Si": 10, "Y": 10}, "density_g_per_cm3": 3.467, "youngs_modulus_gpa": 135.061, "mean_coordination": 4.535, "mean_bond_length_angstrom": 1.965, "formation_energy_ev_per_atom": -2.428, "static_dielectric_constant": 9.572, "refractive_index": 1.897, "tauc_gap_ev": 4.501, "bulk_modulus_gpa": 102.725, "shear_modulus_gpa": 52.722, "electronic_dielectric_constant": 3.492, "hse06_gap_between_levels_at_gamma_ev": 4.064, "failures": [], "structure_from_the_learned_potential": {"cubic_cell_side_angstrom": 10.847, "positions_angstrom": {"Al": [[9.524, 2.818, 8.642], [9.715, 5.742, 3.927], [9.502, 5.821, 9.104], [0.115, 6.99, 0.156], [6.826, 7.587, 8.707], [6.198, 9.96, 3.635], [8.155, 5.357, 6.752], [9.309, 0.739, 1.33], [6.799, 10.632, 5.942], [1.689, 5.503, 4.14], [1.383, 2.156, 7.494], [8.631, 8.184, 2.202], [4.345, 6.558, 8.569], [0.845, 1.571, 10.294], [3.126, 9.24, 2.69], [3.033, 6.121, 1.238], [2.43, 2.637, 4.478], [7.228, 1.808, 7.459], [4.411, 1.987, 6.427], [9.41, 3.189, 5.779], [2.023, 10.638, 5.662], [1.321, 10.056, 8.577], [1.819, 5.695, 8.844]], "N": [[10.596, 0.206, 0.102], [6.705, 0.715, 4.389], [3.037, 6.023, 7.431], [10.479, 10.133, 7.948], [0.062, 0.035, 5.264], [5.346, 7.674, 7.481], [6.231, 9.03, 5.289], [10.41, 8.448, 1.339], [1.416, 8.916, 10.192], [2.571, 4.318, 5.264], [7.578, 3.028, 6.133], [6.829, 9.261, 9.346], [8.015, 1.878, 9.052], [8.936, 2.506, 1.43], [10.369, 2.095, 7.043], [1.906, 0.974, 8.857], [8.71, 4.917, 2.645], [2.043, 2.54, 0.481], [9.572, 5.697, 0.071], [2.62, 1.525, 6.007], [2.45, 9.416, 4.354], [3.135, 6.642, 9.986], [9.526, 2.475, 4.119], [5.668, 0.824, 7.161], [1.78, 3.882, 8.164]], "O": [[4.952, 1.127, 0.271], [5.844, 6.266, 9.628], [4.691, 6.795, 4.893], [7.813, 0.233, 0.512], [0.323, 4.895, 3.316], [9.459, 5.014, 5.556], [5.156, 2.879, 5.098], [4.127, 9.26, 10.181], [3.568, 2.87, 3.136], [8.328, 0.258, 6.781], [4.705, 10.023, 2.553], [9.365, 7.486, 3.692], [5.248, 3.743, 10.076], [0.285, 6.518, 9.101], [7.12, 4.644, 0.492], [8.246, 6.695, 8.16], [7.63, 7.068, 1.302], [1.329, 5.844, 0.782], [1.113, 7.02, 4.841], [1.813, 10.151, 1.771], [7.33, 9.342, 2.449], [10.003, 0.072, 2.845], [2.488, 9.578, 7.18], [6.929, 3.209, 3.348], [9.097, 4.441, 8.079], [4.72, 5.444, 1.22], [4.181, 3.421, 7.443], [10.597, 2.925, 9.975], [2.955, 5.786, 2.972], [3.147, 7.955, 1.388], [7.002, 6.242, 5.81], [1.215, 1.761, 3.488]], "Si": [[8.294, 5.605, 1.164], [2.906, 4.402, 6.946], [5.903, 7.439, 5.815], [6.674, 2.353, 4.748], [8.557, 3.228, 2.88], [0.587, 9.695, 0.672], [5.652, 5.109, 10.794], [10.047, 0.336, 6.741], [10.592, 1.158, 3.934], [2.933, 8.242, 10.565]], "Y": [[2.907, 7.713, 5.84], [4.684, 4.69, 3.739], [6.959, 2.313, 0.106], [4.872, 9.822, 8.2], [3.498, 2.543, 9.627], [8.715, 10.497, 9.33], [6.021, 9.849, 0.585], [0.243, 8.901, 3.802], [3.203, 1.292, 1.806], [0.168, 3.96, 1.157]]}}, "structure_relaxed_by_dft": {"cubic_cell_side_angstrom": 10.831, "positions_angstrom": {"Al": [[9.517, 2.815, 8.633], [9.718, 5.746, 3.927], [9.482, 5.808, 9.078], [0.1, 6.965, 0.15], [6.815, 7.572, 8.686], [6.179, 9.958, 3.636], [8.135, 5.331, 6.727], [9.297, 0.736, 1.325], [6.786, 10.625, 5.939], [1.686, 5.484, 4.127], [1.386, 2.153, 7.485], [8.609, 8.182, 2.197], [4.341, 6.537, 8.561], [0.856, 1.562, 10.281], [3.123, 9.22, 2.684], [3.034, 6.109, 1.235], [2.436, 2.642, 4.472], [7.21, 1.825, 7.457], [4.407, 1.999, 6.422], [9.407, 3.19, 5.779], [2.025, 10.623, 5.656], [1.321, 10.03, 8.566], [1.813, 5.677, 8.837]], "N": [[10.583, 0.208, 0.097], [6.682, 0.727, 4.39], [3.024, 6.027, 7.424], [10.46, 10.11, 7.938], [0.071, 0.038, 5.256], [5.343, 7.637, 7.466], [6.205, 9.027, 5.29], [10.364, 8.429, 1.3], [1.418, 8.9, 10.171], [2.557, 4.314, 5.263], [7.571, 3.049, 6.125], [6.818, 9.257, 9.313], [8.002, 1.885, 9.05], [8.932, 2.504, 1.424], [10.352, 2.083, 7.038], [1.901, 0.961, 8.84], [8.694, 4.925, 2.656], [2.048, 2.528, 0.484], [9.544, 5.679, 0.063], [2.623, 1.527, 5.996], [2.461, 9.41, 4.351], [3.13, 6.606, 9.985], [9.514, 2.47, 4.119], [5.66, 0.833, 7.155], [1.764, 3.877, 8.151]], "O": [[4.938, 1.112, 0.247], [5.84, 6.274, 9.636], [4.679, 6.787, 4.875], [7.797, 0.229, 0.515], [0.324, 4.866, 3.31], [9.463, 5.011, 5.552], [5.155, 2.904, 5.105], [4.119, 9.231, 10.146], [3.582, 2.866, 3.134], [8.314, 0.267, 6.77], [4.689, 10.02, 2.546], [9.357, 7.485, 3.679], [5.228, 3.751, 10.07], [0.281, 6.509, 9.096], [7.112, 4.628, 0.507], [8.224, 6.673, 8.13], [7.61, 7.061, 1.301], [1.322, 5.841, 0.795], [1.096, 7.005, 4.806], [1.784, 10.107, 1.78], [7.308, 9.336, 2.45], [9.99, 0.074, 2.836], [2.488, 9.558, 7.172], [6.923, 3.213, 3.338], [9.085, 4.425, 8.056], [4.728, 5.447, 1.242], [4.174, 3.425, 7.444], [10.594, 2.908, 9.954], [2.951, 5.767, 2.966], [3.146, 7.943, 1.389], [6.991, 6.222, 5.775], [1.226, 1.757, 3.483]], "Si": [[8.283, 5.597, 1.172], [2.894, 4.406, 6.943], [5.895, 7.427, 5.799], [6.668, 2.367, 4.744], [8.556, 3.233, 2.875], [0.573, 9.667, 0.658], [5.653, 5.11, 10.792], [10.033, 0.331, 6.73], [10.581, 1.159, 3.928], [2.928, 8.214, 10.546]], "Y": [[2.889, 7.693, 5.823], [4.706, 4.706, 3.726], [6.942, 2.309, 0.121], [4.855, 9.801, 8.164], [3.511, 2.508, 9.62], [8.698, 10.484, 9.32], [6.002, 9.828, 0.577], [0.248, 8.896, 3.772], [3.19, 1.282, 1.829], [0.184, 3.94, 1.154]]}}, "run_times": ["melt and quench on the learned potential PET-MAD-S 1.6 (with VASP's single points, to correct its pressure), 6 runs (100 to 104 atoms): 9,518 to 10,753 s each on 4 vCPUs (AMD EPYC).", "r²SCAN+rVV10 relaxation in VASP, 6 runs (100 to 104 atoms): 217 to 925 s each on 16 vCPUs (AMD EPYC, Intel Xeon).", "r²SCAN response to a field in VASP, 4 runs (100 to 104 atoms): 934 to 1,849 s each on 16 vCPUs (AMD EPYC, Intel Xeon).", "r²SCAN+rVV10 force constants in VASP, 4 runs (100 to 104 atoms): 620 to 818 s each on 16 vCPUs (AMD EPYC, Intel Xeon).", "r²SCAN+rVV10 elastic constants in VASP, 6 runs (100 to 104 atoms): 624 to 1,445 s each on 16 vCPUs (AMD EPYC, Intel Xeon).", "HSE06 levels in VASP, 4 runs (100 to 104 atoms): 115 to 304 s each on 16 vCPUs (AMD EPYC, Intel Xeon).", "r²SCAN optical spectrum in VASP, 4 runs (100 to 104 atoms): 504 to 794 s each on 16 vCPUs (AMD EPYC, Intel Xeon)."]}